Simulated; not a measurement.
{"formula": "Ca2Au3Bi", "space_group": "Pmm2", "property": "Bader charges", "method": {"name": "r²SCAN, with Bader's analysis of the density", "program": "our DFT code", "known_error": "In our tests on over 100 crystals, our DFT code's and VASP's mean charges of an element differed by 0.01 e in the median, and by about 0.3 e at most, in perchlorates, where our DFT code's match a calculation with all the electrons."}, "notes": ["Sites are numbered by element in the order of the structure's list, and are given only where an element's atoms differ by 0.05 e or more.", "A Bader charge is not an oxidation state: in a salt it's usually smaller, and in an alloy it also counts how the atoms share the space.", "Our own script averages the atoms' charges, and gives any maximum of the density on a bond between two like atoms of a non-metal or metalloid to those atoms.", "Electrons between the atoms, as in an electride, count as an atom's unless the density has a maximum there.", "The values leave out spin–orbit coupling."], "structure": {"cell": {"a": 3.585, "b": 4.674, "c": 8.681}, "sites": [["Ca", "1a", 0, 0, 0], ["Ca", "1b", 0, 0.5, 0.4378], ["Au", "1c", 0.5, 0, 0.297], ["Au", "1c", 0.5, 0, 0.6099], ["Au", "1d", 0.5, 0.5, 0.1316], ["Bi", "1d", 0.5, 0.5, 0.795]], "relaxed_in": "r²SCAN", "starting_structure": "a calculated one from the Alexandria database"}, "values": {"mean_charges_e": {"Ca": 1.45, "Au": -0.83, "Bi": -0.4}, "charges_of_unlike_sites_e": {"Au1": -0.8, "Au2": -0.8, "Au3": -0.9}, "mean_basin_volumes_Å3": {"Ca": 14.1, "Au": 28.0, "Bi": 33.4}}, "ground_state": {"method": "r²SCAN", "program": "our DFT code", "energy_above_hull_meV_per_atom": 58, "magnetic_order": "none"}, "run_times": {"this_property": ["Our DFT code, r²SCAN single point with Bader charges (6 atoms, 630 k-points): 35 s on 4 vCPUs (AMD EPYC)."]}}